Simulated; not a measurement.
{"title": "Li dissolved in TiB₂", "series": ["Guests in TiB₂, between the sites", "Guests in TiB₂, on the Ti site", "Li in conducting borides, oxides and phosphides, between the sites", "Li in conducting borides, oxides and phosphides, on a metal's site"], "method": "Plane-wave PAW DFT in our DFT code, in a neutral periodic cell of the ideal crystal, of fixed size, at 0 K, with no zero-point energy or spin–orbit coupling. The learned potential PET-OMat-S 1.0 proposed starting structures, and gives none of the values. r²SCAN relaxed them with quicker settings: a 2×2×2 k-mesh, a smearing of 0.2 eV, coarser grids, larger cores for a host's late metals, and plane waves that fade out around 390 eV. r²SCAN's energies are single points at those structures, on a 6×6×5 mesh (interpolated from a coarser one) with that cutoff at 390 eV and a search for lower electronic and magnetic states, and are extrapolated from a smearing of 0.1 eV to none. PBEsol, RPBE and optB86b-vdW gave single points on the coarse mesh, with spin only where r²SCAN has moments and with those structures stretched to each one's own lattice, and take r²SCAN's correction for the mesh.", "definitions": "A solution energy is that of putting one guest atom in the crystal, and is positive where that costs energy. The guest comes from body-centred cubic Li. A removed host atom goes to a reservoir at either of two limits. Each is where the host meets that pure element (hexagonal close-packed Ti; α-rhombohedral B) or, if that comes first, where the other element's vacancies cost nothing. Each method has its own limits, which are named as in r²SCAN. These are outer bounds, which ignore antisites, the host's other compounds and any that the guest would form. A relaxation volume is by how much the defect would swell the crystal at a fixed shape (which the bulk modulus also assumes), from the cell's pressure. The strain energy is roughly what that swelling would take off the solution energy, and hasn't been taken off. A route's highest saddle includes the making of any vacancy, and so is its activation energy in equilibrium, along its easiest direction. Routes and sites that aren't listed aren't compared, and may be lower.", "known_errors": "These solution energies haven't been checked against measurements. Interstitials' barriers in compounds haven't been checked against measurements. In compounds, activation energies were on average 51% off the measured ones, and 9 of 10 were too high. That misses our mark for the values. In tests, a final mesh 1.6 times as dense moved 9 solution energies by 0.03 eV on average (0.9% of their size, and 0.06 eV at most). Cells of twice the size moved 15 solution energies by 0.05 eV on average (1.4% of their size, and 0.19 eV at most). VASP in our DFT code's place moved 9 solution energies by 0.01 eV on average (0.3% of their size, and 0.03 eV at most).", "doubts": ["Some of these results are doubtful; see the notes after them."], "host": {"name": "TiB₂", "structure": "AlB₂ type", "space_group": "P6/mmm (191)", "r²SCAN lattice constants, Å": [3.025, 3.025, 3.222], "r²SCAN bulk modulus, GPa": 263, "supercell": "192 sites, at least 12.1 Å from their images", "formation energy, eV per atom": {"r²SCAN": -1.12, "PBEsol": -1.13, "RPBE": -1.04, "optB86b-vdW": -1.1}, "r²SCAN mean Bader charges, e": {"Ti": 1.54, "B": -0.77}, "r²SCAN chemical potentials, in eV from the pure elements'": {"Ti-rich": {"Ti": 0.0, "B": -1.68}, "B-rich": {"Ti": -3.36, "B": 0.0}}}, "sites": {"on the Ti site": {"solution energy, eV": {"against pure Ti": {"r²SCAN": 3.07, "PBEsol": 3.38, "RPBE": 2.98, "optB86b-vdW": 3.13}, "Ti-rich": {"r²SCAN": 3.07, "PBEsol": 3.38, "RPBE": 2.98, "optB86b-vdW": 3.13}, "B-rich": {"r²SCAN": -0.3, "PBEsol": -0.01, "RPBE": -0.13, "optB86b-vdW": -0.16}}, "agreement": "r²SCAN, PBEsol, RPBE and optB86b-vdW put its value against pure Ti from 2.98 to 3.38 eV, a spread of 13% of r²SCAN's value.", "in r²SCAN": {"guest's nearest atoms' distances, Å": {"B": [2.37, 2.37, 2.37, 2.37, 2.37, 2.37, 2.37, 2.37, 2.37, 2.37, 2.37, 2.37], "Ti": [3.01, 3.01, 3.01, 3.01, 3.01, 3.01]}, "guest's Bader charge, e": 0.87, "guest's Bader volume, Å³": 2.7, "guest's moment, μB": 0.0, "relaxation volume, Å³": -0.4, "those distances in the perfect crystal, Å": {"B": [2.38, 2.38, 2.38, 2.38, 2.38, 2.38, 2.38, 2.38, 2.38, 2.38, 2.38, 2.38], "Ti": [3.02, 3.02, 3.02, 3.02, 3.02, 3.02]}, "guest's distance from the site, Å": 0.0, "largest move of a host atom, Å": 0.01, "strain energy of the fixed cell, eV": 0.0, "atoms around the guest (x y z from it, Å)": "B 0.00 -1.74 -1.60; B 0.00 1.74 1.60; B -1.51 0.87 -1.61; B 0.00 1.74 -1.60; B -1.51 -0.87 -1.61; B 1.51 0.87 1.61; B 0.00 -1.74 1.61; B -1.51 0.87 1.61; B 1.51 -0.87 1.61; B 1.51 0.87 -1.61; B -1.51 -0.87 1.61; B 1.51 -0.87 -1.61; Ti -1.51 2.61 0.00; Ti -1.51 -2.61 0.00; Ti -3.01 0.00 0.00; Ti 1.51 -2.61 0.00; Ti 1.51 2.61 0.00; Ti 3.01 0.00 0.00; Ti 0.00 0.00 -3.23; Ti 0.00 0.00 3.23"}}, "added, as an interstitial": {"solution energy, eV": {"r²SCAN": 6.39, "PBEsol": 6.28, "RPBE": 6.27, "optB86b-vdW": 6.19}, "agreement": "r²SCAN, PBEsol, RPBE and optB86b-vdW put it from 6.19 to 6.39 eV, a spread of 3% of r²SCAN's value.", "in r²SCAN": {"form": "The guest lies off the sites, 1.61 Å from the nearest.", "guest's nearest atoms' distances, Å": {"B": [1.83, 1.83, 2.36, 2.36, 2.36, 2.36, 2.36, 2.36], "Ti": [1.97, 1.97, 1.97]}, "guest's Bader charge, e": 0.75, "guest's Bader volume, Å³": 2.1, "guest's moment, μB": 0.0, "relaxation volume, Å³": 8.7, "atoms around the guest (x y z from it, Å)": "B 0.00 0.00 1.83; B 0.00 0.00 -1.83; Ti -1.71 0.98 0.00; Ti 1.71 0.98 0.00; Ti 0.00 -1.97 0.00; B 0.00 1.73 1.60; B -1.49 -0.87 1.60; B 0.00 1.73 -1.60; B -1.49 -0.87 -1.60; B 1.50 -0.87 1.60; B 1.50 -0.87 -1.60; B -1.51 2.62 1.62; B -1.51 2.62 -1.62; B -3.03 0.00 1.62; B -3.03 0.00 -1.62; B 1.52 2.62 1.62; B 1.52 2.62 -1.62; B -1.51 -2.63 1.62; B -1.51 -2.63 -1.62; B 3.04 0.00 1.62; B 1.52 -2.63 1.62; B 3.04 0.00 -1.62", "strain energy of the fixed cell, eV": 0.04}}}, "compared": {"Ti-rich": {"lowest of these sites": {"r²SCAN": "Ti site", "PBEsol": "Ti site", "RPBE": "Ti site", "optB86b-vdW": "Ti site"}, "each route's highest saddle over the guest on its lowest site, eV": {"as an interstitial": {"r²SCAN": 3.68, "PBEsol": 3.25, "RPBE": 3.64, "optB86b-vdW": 3.41}, "by Ti vacancies": {"r²SCAN": 10.62, "PBEsol": 11.12, "RPBE": 10.06, "optB86b-vdW": 10.6}}, "lowest of these routes": {"r²SCAN": "as an interstitial", "PBEsol": "as an interstitial", "RPBE": "as an interstitial", "optB86b-vdW": "as an interstitial"}}, "B-rich": {"lowest of these sites": {"r²SCAN": "Ti site", "PBEsol": "Ti site", "RPBE": "Ti site", "optB86b-vdW": "Ti site"}, "each route's highest saddle over the guest on its lowest site, eV": {"as an interstitial": {"r²SCAN": 7.05, "PBEsol": 6.64, "RPBE": 6.75, "optB86b-vdW": 6.7}, "by Ti vacancies": {"r²SCAN": 7.26, "PBEsol": 7.73, "RPBE": 6.96, "optB86b-vdW": 7.31}}, "lowest of these routes": {"r²SCAN": "as an interstitial", "PBEsol": "as an interstitial", "RPBE": "as an interstitial", "optB86b-vdW": "as an interstitial"}}}, "notes_on_the_results": {"doubts": ["In r²SCAN the guest and a vacancy on the Ti sites still repel by 0.46 eV when 5.24 Å apart. If that comes from the cell's size, that site's solution, binding and activation energies are off by up to as much.", "The route as an interstitial has doubts, which its own record lists.", "The route by Ti vacancies has doubts, which its own record lists."]}, "run_times": ["r²SCAN relaxation of the perfect supercell, in our DFT code (192 atoms): 76 s on 16 vCPUs (AMD EPYC).", "r²SCAN single points at the full cutoff, on the fine mesh with a search for lower electronic states, and on the coarse mesh, in our DFT code (192 atoms): 831 s on 16 vCPUs (Intel Xeon).", "single points in PBEsol, RPBE, optB86b-vdW, in our DFT code (192 atoms): 170 s on 8 vCPUs (AMD EPYC).", "relaxations of a reference crystal or molecule in each functional, in our DFT code, 8 runs (2 to 36 atoms): 6 to 49 s each on 8 vCPUs (AMD EPYC).", "a search for single sites' forms with the learned potential PET-OMat-S 1.0, which only proposes structures (192 atoms): 109 s on 4 vCPUs (Intel Xeon).", "r²SCAN relaxations of one site, in our DFT code (192 atoms): 67 s on 8 vCPUs (AMD EPYC).", "r²SCAN single points at the full cutoff, on the fine mesh with a search for lower electronic states, and on the coarse mesh, in our DFT code, 4 runs (192 to 193 atoms): 33 to 47 s each on one H100.", "single points in PBEsol, RPBE, optB86b-vdW, in our DFT code, 2 runs (192 to 193 atoms): 13 to 26 s each on one H100.", "a search for forms and paths with the learned potential PET-OMat-S 1.0, which only proposes structures (193 atoms): 630 s on 8 vCPUs (Intel Xeon).", "a stretch of the search for the lowest path, which is many r²SCAN relaxations and elastic bands, in our DFT code (193 atoms): 134 s on one H100."]}